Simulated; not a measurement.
{"material": "amorphous ZrO₂", "defect": "Gd in place of Zr", "method": "These results are calculated by density functional theory, in the hybrid HSE06 unless a key names another functional. The film is modelled by 6 periodic cells, with no surface, which were chosen from 12 for a low energy and a wide gap. First the learned potential PET-MAD-S 1.6 quenched them from the melt at about 70 K/ps, with springs to keep hot anions from pairing. r²SCAN then aged each by keeping whichever of over 100 local disturbances lowered it, and r²SCAN+rVV10 relaxed it to zero stress. Plain r²SCAN then relaxed its atoms once more. Each site is a random Zr atom of a cell. The film only relaxes about the defect, and isn't melted or annealed with it, so an impurity that was there during growth may be bonded otherwise. Our plane-wave PAW DFT code relaxed each charge at fixed volume and spin, first in r²SCAN (500 eV) from distorted starts and from the neighbouring charges' structures, and then in HSE06 (450 eV) from the best of those, at Γ. Spin–orbit coupling and zero-point motion are left out. Charged cells have Kumagai and Oba's correction, and vertical levels that of Gake et al., both in our own code, with the film's dielectric constants from perturbation theory in r²SCAN, at Γ in one to three of its cells.", "known_error": "In our tests, mostly on vacancies, H and main-group guests in oxides and nitrides, a site's thermodynamic level in HSE06 moved by 0.05 eV in VASP at the same structures (root mean square), by 0.2 in a cell four times as large, and by 0.2 with 60% more starts, which moved a mean of six sites by 0.1. Most hardly moved, and a few by 1 eV or more. Those starts moved HSE06's vertical levels by 0.4 eV, and formation energies in both HSE06 and r²SCAN by 0.2, apart from two sites in Si₃N₄. Where we compared them, HSE06's gaps of such cells lay from about 1.5 eV under measured ones (SiO₂ and AlN) to about 1 over (Nb₂O₅), so whether a level near an edge is in a real film's gap isn't settled.", "check_against_measurements": "In HSE06, eleven vertical levels in amorphous oxides were 0.9 eV from measured absorption, photoemission and detrapping energies (root mean square), which misses our bar of 0.6, though an absorption also has the attraction that these leave out. The error in a change was 1.2 eV, against 2.1 for predicting none. HSE06's thermodynamic levels in two silicate glasses failed against redox potentials in melts: under 80% of pairs were in order, and changes were worse than predicting none. A melt compensates each charge and these cells don't, and the errors follow the defect's charge, by about 1 eV for each unit.", "warnings": ["Where a relaxed state has an unpaired hole on the film's anions, its spin was only tried parallel to the 4f shell's."], "definitions": "A level is the Fermi level at which two relaxed charges are equal in energy, whatever barrier lies between them. A vertical level keeps the atoms of its first charge, and has no attraction between electron and hole. Each method's edges are its own highest filled and lowest empty levels of the same cell with nothing added. They can be tail states, and they and the film's own traps can lie on the miscoordinated atoms that a fast quench leaves. U is the level at which a charge gains an electron less that at which it loses one. It is given only at sites where every carrier is on or beside the defect, and the spin on the Gd changes in both steps with no bond between anions made or broken, so its mean needn't be the difference of the mean levels. A carrier counts as spread if under about half of it lies in a sphere of 15 atoms' volume. So small a cell can't hold a shallow, hydrogen-like state. A state with no unpaired electron is spin-restricted. Each method has its own state of each charge, which is the lowest that it found, except that one with a spread carrier has to be 0.7 eV lower to count, and one with a carrier trapped elsewhere 0.5 eV. Charges that weren't tried can be lower, as the film itself can trap further carriers. A bond is any contact within 0.45 Å of the covalent radii's sum that no third atom bridges at over 80°. Formation energies have the Fermi level at the method's own valence edge, and exchange atoms with hcp Gd and ω-Zr. They leave out what the glass itself gained, where undoing the defect shows a gain. If the Gd held all the change, its formal valence would be the charge plus 4. An atom's spin or share is that in its Voronoi cell.", "charges_tried": ["0", "−1"], "site": "3 of 6", "place_angstrom": [1.61, 5.07, 3.0], "bonds_of_the_Zr_that_was_there_in_r2scan": "O at 2.04, O at 2.04, O at 2.07, O at 2.11, O at 2.13, O at 2.14 Å", "the_host_cells_atoms_by_number_of_bonds_in_r2scan": {"O": {"2": 2, "3": 44, "4": 26}, "Zr": {"5": 1, "6": 14, "7": 17, "8": 4}}, "structure_before_relaxing_made_from_the_r2scan_host": {"lattice_angstrom": [[10.934, -0.122, 0.162], [-0.114, 11.28, 0.072], [0.161, 0.07, 10.862]], "positions_angstrom": {"O1": [3.13, 9.31, 3.2], "O2": [2.6, 5.38, 9.8], "O3": [5.47, 4.79, 5.38], "O4": [10.8, 6.61, 10.31], "O5": [4.55, 7.03, 3.26], "O6": [2.62, 10.76, 8.12], "O7": [4.6, 0.75, 9.43], "O8": [3.43, 4.46, 2.07], "O9": [6.38, 7.21, 7.99], "O10": [10.29, 1.44, 11.53], "O11": [7.09, 6.42, 3.68], "O12": [6.81, 1.28, 4.74], "O13": [9.45, -0.11, 6.65], "O14": [0.7, 9.49, 3.93], "O15": [7.52, 9.7, 7.96], "O16": [8.4, 7.69, 9.93], "O17": [2.09, 2.19, 8.44], "O18": [2.09, 0.56, 2.9], "O19": [9.95, 2.79, 7.47], "O20": [8.09, 10.7, 4.19], "O21": [4.83, 9.09, 8.9], "O22": [7.8, 10.85, 10.19], "O23": [1.36, 7.56, 6.01], "O24": [4.35, 2.72, 0.36], "O25": [3.5, 4.63, 7.32], "O26": [9.49, 7.07, 3.08], "O27": [10.01, 9.75, 10.71], "O28": [7.24, 2.45, 10.12], "O29": [2.85, 8.97, 0.73], "O30": [9.56, 6.37, 6.43], "O31": [8.59, 5.69, 1.14], "O32": [11.3, 3.45, 9.98], "O33": [6.01, 9.33, 2.89], "O34": [0.92, 5.54, 1.14], "O35": [10.4, 11.09, 2.65], "O36": [4.42, 11.37, 4.52], "O37": [10.81, 5.21, 4.39], "O38": [1.76, 3.09, 3.58], "O39": [4.76, 0.81, 1.92], "O40": [8.69, 3.93, 5.16], "O41": [4.44, 7.04, 6.27], "O42": [0.84, 10.7, 6.16], "O43": [-0.87, 3.77, 2.12], "O44": [10.79, 1.36, 4.8], "O45": [3.03, 5.32, 4.55], "O46": [4.48, 3.01, 3.83], "O47": [6.97, 3.86, 3.37], "O48": [7.43, 1.69, 7.17], "O49": [7.08, 4.29, 7.31], "O50": [3.61, 6.7, 0.73], "O51": [1.58, 7.08, 3.39], "O52": [0.49, 8.33, 1.2], "O53": [8.52, -2.15, 1.88], "O54": [2.6, 1.38, 5.91], "O55": [9.32, 8.7, 5.12], "O56": [7.27, 0.68, 1.59], "O57": [3.28, 9.25, 5.98], "O58": [-0.09, 0.63, 8.6], "O59": [2.0, -0.06, 10.96], "O60": [5.85, 5.12, 1.22], "O61": [8.75, 4.98, 9.45], "O62": [4.89, 2.57, 6.55], "O63": [2.16, 8.43, 9.18], "O64": [5.61, 5.13, 9.49], "O65": [1.75, 2.48, 11.95], "O66": [5.15, 10.12, 0.27], "O67": [11.18, 5.35, 8.0], "O68": [6.61, 9.12, 5.47], "O69": [5.36, 10.92, 7.0], "O70": [6.27, 7.72, 11.27], "O71": [10.48, 8.63, 8.12], "O72": [1.26, 3.57, 6.27], "Zr73": [6.75, 3.14, 5.47], "Zr74": [9.7, 6.71, 8.46], "Zr75": [10.09, 10.6, 4.74], "Zr76": [8.11, 3.04, 8.47], "Zr77": [9.52, 7.8, 0.93], "Zr78": [0.22, 1.96, 2.57], "Zr79": [1.01, 1.56, 10.16], "Zr80": [6.15, 0.06, 3.25], "Zr81": [8.96, -0.27, 1.03], "Zr82": [0.53, 1.47, 6.7], "Zr83": [10.26, 4.59, 0.39], "Zr84": [1.49, 9.95, 1.99], "Zr85": [1.77, 4.26, 8.33], "Zr86": [3.31, 3.48, 5.48], "Zr87": [4.24, 4.82, 10.97], "Zr88": [5.41, 5.53, 7.36], "Zr89": [6.99, 5.89, -0.26], "Zr90": [7.69, 8.39, 3.82], "Zr91": [8.64, 5.02, 3.35], "Zr92": [4.13, 0.97, 7.46], "Zr93": [3.44, 10.21, 9.93], "Zr94": [5.26, 5.06, 3.3], "Zr95": [5.36, 8.72, 6.94], "Zr96": [4.59, 8.38, 1.72], "Zr97": [3.38, 2.28, 2.22], "Zr98": [1.96, 7.23, 10.82], "Zr99": [10.34, 4.45, 6.24], "Zr100": [7.32, 11.15, 6.26], "Zr101": [2.62, 10.86, 4.73], "Zr102": [10.79, 7.36, 4.73], "Zr103": [9.37, 10.25, 8.75], "Zr104": [3.12, 7.51, 4.69], "Zr105": [1.57, 9.12, 7.35], "Zr106": [6.62, 9.15, 9.83], "Zr107": [5.93, 1.19, 10.98], "Gd108": [1.61, 5.07, 3.0]}}, "gap_in_hse06_ev": 5.15, "gap_in_r2scan_ev": 3.99, "levels": [{"charges": "0/−1", "above_valence_edge_in_hse06_ev": 1.12, "below_conduction_edge_in_hse06_ev": 4.02, "above_valence_edge_in_r2scan_ev": 0.41, "notes_on_hse06": ["Here a carrier lies mainly on the film's atoms beyond the defect's first neighbours at charge 0, in a trap that the film has anyway or that the defect made."]}], "states_in_hse06": [{"charge": "0", "unpaired_electrons": 8, "carriers": "some trapped elsewhere in the film", "lowest_of_the_charges_tried_at_fermi_levels": "below 1.12 eV", "formation_energy_in_r2scan_ev": 2.99, "bonds_of_the_added_Gd": "O at 2.15, O at 2.21, O at 2.23, O at 2.28, O at 2.29, O at 2.30, O at 2.78 Å", "atoms_with_most_spin": [{"atom": "Gd108", "spin": 6.96}, {"atom": "O36", "spin": 0.79, "from_the_added_atom_angstrom": 6.2, "bonds": "Zr at 2.05, Zr at 2.11 Å"}, {"atom": "O1", "spin": 0.14, "from_the_added_atom_angstrom": 4.6, "bonds": "Zr at 2.15, Zr at 2.24, Zr at 2.30, Zr at 2.44 Å"}], "other_minima": [{"uncorrected_energy_over_this_in_hse06_ev": 0.52, "unpaired_electrons": 8, "carriers": "on or beside the defect"}, {"uncorrected_energy_over_this_in_hse06_ev": 0.74, "unpaired_electrons": 8, "carriers": "on or beside the defect"}], "unpaired_electrons_tried_in_either_method": [8], "starts": {"HSE06": 3, "r²SCAN": 9}, "largest_force_ev_per_angstrom": 0.04, "relaxed_positions_of_atoms_that_moved_over_0.15_angstrom": {"O8": [3.57, 4.4, 2.08], "O12": [6.58, 1.21, 4.73], "O14": [0.78, 9.63, 3.96], "O34": [0.84, 5.59, 0.97], "O36": [4.43, 11.04, 4.37], "O37": [10.67, 5.25, 4.45], "O38": [1.87, 2.95, 3.62], "O51": [1.53, 7.18, 3.49], "Zr80": [6.29, 0.02, 3.14], "Zr101": [2.44, 10.81, 4.76]}}, {"charge": "−1", "unpaired_electrons": 7, "carriers": "on or beside the defect", "lowest_of_the_charges_tried_at_fermi_levels": "above 1.12 eV", "formation_energy_in_r2scan_ev": 3.41, "correction_included_in_hse06_ev": 0.01, "bonds_of_the_added_Gd": "O at 2.16, O at 2.19, O at 2.23, O at 2.28, O at 2.30, O at 2.30, O at 2.73 Å", "atoms_with_most_spin": [{"atom": "Gd108", "spin": 6.96}], "unpaired_electrons_tried_in_either_method": [7], "starts": {"HSE06": 1, "r²SCAN": 10}, "largest_force_ev_per_angstrom": 0.016, "relaxed_positions_of_atoms_that_moved_over_0.15_angstrom": {"O34": [0.87, 5.58, 0.95], "O37": [10.66, 5.28, 4.45], "O38": [1.88, 2.93, 3.63]}}]}